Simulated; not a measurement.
{"formula": "Li2Ti6O13", "space_group": "C2/m", "property": "lattice thermal conductivity", "of": {"temperature_K": 300}, "method": {"name": "the phonons' Boltzmann equation with three-phonon, four-phonon and isotope scattering, and wave-like tunnelling between branches, on forces from r²SCAN", "program": "The DFT code, phono3py 4.13 and FourPhonon 1.3, with our own scripts for the force constants", "known_error": "In our test of r²SCAN near 300 K on 44 crystals that are bonded in three dimensions, it lay typically 13% above single crystals' measured values and 50% above polycrystals', and one in ten was off by a factor of 2."}, "notes": ["The conductivity is a mean over directions, for the perfect lattice as it is at 0 K, whether or not that survives to this temperature.", "The force constants were fitted to the forces in 70 randomly displaced supercells, with Born charges found by perturbation theory with r²SCAN.", "The strongest bonds set the cubic forces' share, which says little of a loosely held atom.", "The carriers' medians are weighted by the heat that each mode carries, and that of the free path needn't be the product of the other two. These medians follow whichever modes still carry the heat, so more scattering can raise them.", "Branches are counted from the lowest at each wavevector.", "The phonons' mesh has 330 wavevectors, and a listed mode's share of the heat is that of all its equivalent wavevectors together. The modes nearest Γ also stand for the longer waves that the mesh misses, so their shares, and those of the lowest frequencies, depend on the mesh. The four-phonon rates are sampled at random, so the lifetime and share of a mode that is scattered mostly that way can be far off.", "Tunnelling between branches is in the conductivity, and is left out of the shares of the heat and of the medians.", "An element's sites are numbered in the order in which the structure lists them.", "Wavevectors q are in the reciprocal axes of the conventional cell.", "The remaining notes are on the crystal's structure and ground state.", "In a wide-gap oxide of Ti, V, Nb, Ta, Mo or W, the gap in r²SCAN is typically 0 to 15% below the measured edge of absorption, by our tests."], "values": {"conductivity_W_per_m_K": 5.0, "conductivity_by_axis_W_per_m_K": {"a": 3.3, "b": 6.2, "c": 5.2}, "principal_conductivities_W_per_m_K": [3.2, 5.4, 6.2], "isotopically_pure_conductivity_W_per_m_K": 5.0, "conductivity_in_100_nm_grains_W_per_m_K": 3.8, "conductivity_by_axis_within_one_100_nm_grain_W_per_m_K": {"a": 2.5, "b": 5.0, "c": 3.9}, "frequency_below_which_heat_is_carried_in_100_nm_grains_cm-1": {"50%": 92, "90%": 303}, "percent_of_heat_by_the_lowest_three_branches_in_100_nm_grains": 59, "lattice_thermal_diffusivity_mm2_per_s": 2.0, "isochoric_heat_capacity_MJ_per_m3_K": 2.46, "heat_carriers": {"median_free_path_nm": 25, "median_speed_km_per_s": 3.7, "median_lifetime_ps": 4.9, "percent_of_heat_capacity_that_carries_half_the_heat": 0.79}, "frequency_below_which_heat_is_carried_cm-1": {"50%": 70, "90%": 265}, "percent_of_heat_by_frequency_cm-1": {"0 to 50": 27, "50 to 100": 37, "100 to 150": 13, "150 to 200": 7, "200 to 250": 4, "250 to 300": 4, "300 to 350": 3, "over 350": 5}, "percent_of_heat_by_branch": {"1": 26, "2": 28, "3": 15, "4": 4, "5": 2, "6": 1, "7 to 63": 24}, "modes_that_carry_the_most_heat": [{"branch": 2, "at": "q = (0, 1/11, 0)", "equivalent_wavevectors": 2, "frequency_cm-1": 33, "speed_km_per_s": 4.0, "lifetime_ps": 54, "percent_of_heat": 4.1}, {"branch": 1, "at": "q = (1/3, 0, −1/5)", "equivalent_wavevectors": 2, "frequency_cm-1": 28, "speed_km_per_s": 3.7, "lifetime_ps": 60, "percent_of_heat": 3.3}, {"branch": 3, "at": "q = (0, 0, 1/5)", "equivalent_wavevectors": 2, "frequency_cm-1": 70, "speed_km_per_s": 8.9, "lifetime_ps": 9.3, "percent_of_heat": 3.0}, {"branch": 2, "at": "q = (1/3, 0, 0)", "equivalent_wavevectors": 2, "frequency_cm-1": 30, "speed_km_per_s": 4.2, "lifetime_ps": 38, "percent_of_heat": 2.7}, {"branch": 2, "at": "q = (0, 0, 1/5)", "equivalent_wavevectors": 2, "frequency_cm-1": 31, "speed_km_per_s": 4.1, "lifetime_ps": 36, "percent_of_heat": 2.5}, {"branch": 1, "at": "q = (0, 1/11, 0)", "equivalent_wavevectors": 2, "frequency_cm-1": 8, "speed_km_per_s": 3.1, "lifetime_ps": 42, "percent_of_heat": 2.0}, {"branch": 3, "at": "q = (1/3, 0, 0)", "equivalent_wavevectors": 2, "frequency_cm-1": 58, "speed_km_per_s": 7.7, "lifetime_ps": 8.1, "percent_of_heat": 1.9}, {"branch": 3, "at": "q = (0, 1/11, 0)", "equivalent_wavevectors": 2, "frequency_cm-1": 67, "speed_km_per_s": 7.7, "lifetime_ps": 6.6, "percent_of_heat": 1.8}], "heat_capacity_weighted_anharmonic_linewidth_percent_of_frequency": 3.5, "cubic_forces_at_classical_thermal_displacements_percent_of_harmonic": 14, "four_phonon_percent_of_heat_carrying_phonons_scattering": 16, "tunnelling_percent_of_conductivity": 16}, "structure": {"cell": {"a": 15.377, "b": 3.743, "c": 9.163, "beta": 99.5}, "sites": [["Li", "4i", 0.049, 0, 0.7527], ["Ti", "4i", 0.115, 0, 0.0939], ["Ti", "4i", 0.167, 0, 0.4354], ["Ti", "4i", 0.2295, 0, 0.7711], ["O", "2a", 0, 0, 0], ["O", "4i", 0.0736, 0, 0.2879], ["O", "4i", 0.1292, 0, 0.6129], ["O", "4i", 0.1584, 0, 0.9049], ["O", "4i", 0.2389, 0, 0.2432], ["O", "4i", 0.2958, 0, 0.5725], ["O", "4i", 0.3531, 0, 0.8878]], "relaxed_in": "r²SCAN", "starting_structure": "a measured one from the Crystallography Open Database"}, "ground_state": {"method": "r²SCAN", "program": "dft", "energy_above_hull_meV_per_atom": 27, "magnetic_order": "none"}, "notes_on_the_results": {"notes": ["The direction of the lowest principal value lies 5° from a.", "The conductivity would be 20% higher without four-phonon scattering, and 1% lower in the relaxation-time approximation.", "Our own correction for the longest sound waves, which phono3py's mesh samples poorly, gives 13% of the conductivity.", "The grains' walls are taken to scatter every phonon. The conductivity in grains includes 0.80 W/(m K) of tunnelling, which was calculated again with the walls' scattering added to the modes' widths. The values by axis within one grain include tunnelling.", "Tunnelling isn't calculated again for the mean values without four-phonon scattering and with one isotope of each element, but is held at 0.80 W/(m K).", "By the fitted force constants, the lowest optical mode at Γ is 113 cm⁻¹, moving the atoms mostly along b, with 84% of its kinetic energy on Li and 12% on Ti (10% on Ti1); and the lowest mode of the waves that double the cell, at the zone-boundary point q = (1, 0, 0), is 25 cm⁻¹, moving the atoms mostly along b, with 57% of its kinetic energy on Ti (23% on Ti2 and 21% on Ti3) and 42% on O. Under 40 cm⁻¹ the fit can be off by tens of cm⁻¹, and can hide a weak instability. A mode can be low because its atoms are heavy, so these shares needn't show which atom is held most loosely.", "A separate calculation of its harmonic spectrum, by frozen waves, found no imaginary mode at its own wavevectors."]}, "run_times": {"this_property": ["Drawing of randomly displaced supercells: 2 s on 4 vCPUs (AMD EPYC).", "r²SCAN single point, 74 runs: from 8 s (105 atoms, 2 k-points) to 25 s (105 atoms, 8 k-points) on 16 vCPUs, summing to 16 min.", "r²SCAN DFPT permittivity and Born charges with their ground state (21 atoms, 36 k-points, further k-points of its own for the field's response): 22 s on 16 vCPUs (AMD EPYC).", "phono3py and FourPhonon, phonon Boltzmann transport with three-phonon scattering and randomly sampled four-phonon processes, after a fit of force constants to given forces (21 atoms, 330 three-phonon q-points): 7.0 min on 16 vCPUs (Intel Xeon).", "Together these used 6.3 vCPU-hours."]}}